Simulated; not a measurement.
{"formula": "Hf4Rh2In5", "space_group": "P2/m", "property": "electric field gradients and quadrupole couplings", "method": {"name": "r²SCAN", "program": "dft", "known_error": "In our tests on 74 crystals, 83 quadrupole couplings of various elements lay typically 10% from the measured ones, and within 25% four times in five, though small ones can be far off."}, "notes": ["The gradients are for atoms at rest. Vzz is the tensor's principal value of largest size. A coupling is the size of eQVzz/h, for the isotope's tabulated quadrupole moment Q (Stone, IAEA, INDC(NDS)-0833, 2021). A site's number counts its element's sites in the structure's order.", "Spin–orbit coupling is left out, which can move the gradients at and beside Hf and In. In our tests it moved some heavy elements' by next to nothing, and Bi's in Bi₂Se₃ by over half."], "caution": "Some of these results are doubtful; see the notes after them.", "structure": {"cell": {"a": 7.582, "b": 3.253, "c": 9.283, "beta": 93.99}, "sites": [["Hf", "2m", 0.2922, 0, 0.566], ["Hf", "2m", 0.3085, 0, 0.1472], ["Rh", "2n", 0.4175, 0.5, 0.3616], ["In", "1b", 0, 0.5, 0], ["In", "2n", 0.0348, 0.5, 0.3313], ["In", "2n", 0.3459, 0.5, 0.8629]], "relaxed_in": "r²SCAN", "starting_structure": "a calculated one, made by putting other elements into a structure from the Materials Project or the Crystallography Open Database and relaxing it with the learned potential PET-OMat"}, "values": {"sites": {"Hf1": {"Vzz_1e21_V_per_m2": 12.0, "asymmetry": 0.6, "isotope": "177Hf", "quadrupole_coupling_size_MHz": 979, "highest_NQR_line_MHz": 202}, "Hf2": {"Vzz_1e21_V_per_m2": 18.4, "asymmetry": 0.79, "isotope": "177Hf", "quadrupole_coupling_size_MHz": 1502, "highest_NQR_line_MHz": 301}, "Rh": {"Vzz_1e21_V_per_m2": 10.6, "asymmetry": 0.46}, "In1": {"Vzz_1e21_V_per_m2": -16.5, "asymmetry": 0.81, "Vzz_axis": "at 59° to its shortest bond (to In)", "isotope": "115In", "quadrupole_coupling_size_MHz": 309, "highest_NQR_line_MHz": 48.6}, "In2": {"Vzz_1e21_V_per_m2": -12.3, "asymmetry": 0.42, "Vzz_axis": "at 18° to its shortest bond (to Rh)", "isotope": "115In", "quadrupole_coupling_size_MHz": 229, "highest_NQR_line_MHz": 37.6}, "In3": {"Vzz_1e21_V_per_m2": -10.6, "asymmetry": 0.38, "Vzz_axis": "towards a neighbouring Rh", "isotope": "115In", "quadrupole_coupling_size_MHz": 197, "highest_NQR_line_MHz": 32.5}}}, "ground_state": {"method": "r²SCAN", "program": "dft", "energy_above_hull_meV_per_atom": 20, "magnetic_order": "none"}, "notes_on_the_results": {"notes": ["By Löwdin's projections, In1's p orbital along the axis of Vzz holds 0.89 electrons, and the two across it 0.65 each on average; In2's p orbital along the axis of Vzz holds 0.90 electrons, and the two across it 0.70 each on average; In3's p orbital along the axis of Vzz holds 0.86 electrons, and the two across it 0.72 each on average. These counts move charge from anions to cations, so they compare only between sites with like neighbours, and to about 0.03 electron. In our tests such counts followed large changes of a gradient, but not always those of about 10%.", "At Hf1, Hf2 and Rh, a coarser mesh of k-points may change the gradient by up to a quarter, or by 0.04 × 10²¹ V/m² where it is small.", "Where the asymmetry is near 1, Vzz's sign and axis say little."]}, "run_times": {"this_property": ["r²SCAN single point with electric field gradients, 2 runs (11 atoms): 21 s (400 k-points) and 30 s (780 k-points) on 16 vCPUs (AMD EPYC).", "r²SCAN single point (11 atoms, 400 k-points): 28 s on 16 vCPUs (AMD EPYC).", "Together these used 21 vCPU-minutes."]}}